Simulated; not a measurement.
{"formula": "Li2MnV(PO4)2(OH)2", "space_group": "P-1", "property": "band gap", "method": {"name": "HSE06, without phonons or spin–orbit coupling", "program": "dft", "known_error": "In our tests on 44 magnetic insulators of 3d metals, HSE06 missed the measured gap, mostly an edge of absorption, by 0.7 eV on average, and was usually too wide."}, "notes": ["Whether the gap is direct is judged in the zone of the magnetic cell, which is twice as large as the crystal's primitive cell and folds its bands.", "Excitations within a partly filled d shell can absorb light far below this gap.", "The remaining notes are on the crystal's structure and ground state.", "r²SCAN+U can choose the wrong magnetic order, or give one to a crystal that really has none."], "caution": "The crystal's structure or ground state is in some doubt; see the notes after the results.", "values": {"band_gap_eV": 2.74, "gap_type": "direct", "least_direct_gap_eV": 2.74, "sizes_of_the_largest_moments_within_atomic_spheres_μB": {"Mn": 3.38, "V": 1.57}}, "structure": {"cell": {"a": 5.148, "b": 5.372, "c": 7.215, "alpha": 104.64, "beta": 110.49, "gamma": 99.29}, "sites": [["Li", "2i", 0.2498, 0.6063, 0.1756], ["Mn", "1a", 0, 0, 0], ["V", "1b", 0, 0, 0.5], ["H", "2i", 0.36, 0.0679, 0.3412], ["P", "2i", 0.3244, 0.6325, 0.769], ["O", "2i", 0.117, 0.6377, 0.8771], ["O", "2i", 0.1611, 0.9529, 0.2713], ["O", "2i", 0.2688, 0.794, 0.6171], ["O", "2i", 0.3135, 0.3434, 0.6535], ["O", "2i", 0.3614, 0.2486, 0.0646]], "relaxed_in": "r²SCAN+U (U = 1.7 eV on Mn and 1 eV on V)", "starting_structure": "a calculated one from the Materials Project"}, "ground_state": {"method": "r²SCAN+U", "program": "dft", "energy_above_hull_meV_per_atom": 10, "band_gap_eV": 1.25, "magnetic_order": "antiferromagnetic", "kind_of_order_is_decided_in_this_method": false}, "notes_on_the_results": {"notes": ["The remaining notes are on the crystal's structure and ground state.", "The magnetic order is undecided, since the lowest states are too close to rank with confidence.", "The gap depends on the order: in r²SCAN+U and on the same k-points, another state, with a net moment of 6.0 μB per formula unit, has a gap that is 0.15 eV narrower."]}, "run_times": {"this_property": ["HSE06 single point with band energies (36 atoms, 3×3×3 k-mesh, bands at 9 k-points, spin-polarised): 48 s on 16 vCPUs (AMD EPYC)."]}}